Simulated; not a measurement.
{"formula": "RaGa2Te4", "space_group": "I422", "property": "effective masses", "method": {"name": "r²SCAN+rVV10 without spin–orbit coupling or phonons, as the bare bands' conductivity masses, averaged over each edge's carriers at 300 K", "program": "The DFT code and BoltzTraP2 26.3.1", "known_error": "In our tests against HSE06 with spin–orbit coupling, r²SCAN's mean masses were 8% off for the electrons of 12 semiconductors and 13% off for the holes of nine, which were mostly too light."}, "notes": ["A carrier's mass is the harmonic mean over directions.", "The distance to the next band is the least at one k-point, among the states within 0.1 eV of the edge.", "Spin–orbit coupling on its heavy atoms can change the masses markedly.", "Coordinates of k are in the reciprocal axes of the conventional cell.", "The remaining notes are on the crystal's structure and ground state.", "Nearly all the compounds of Ra from which the hull is built are copies of like elements' compounds, so a missing competing phase is likelier than usual.", "Without spin–orbit coupling, a narrow gap in r²SCAN+rVV10 of a compound of Sb, Te, Hg or Tl can be too wide as well as too narrow.", "With spin–orbit coupling a gap in r²SCAN+rVV10 is usually too narrow, so it needn't be nearer the real one than the gap without."], "caution": "The crystal's structure or ground state is in some doubt; see the notes after the results.", "values": {"electron_mass_mₑ": 0.26, "electron_density_of_states_mass_mₑ": 0.26, "effective_density_of_conduction_states_at_300_K_per_cm3": 3.3e+18, "conduction_bottom_at": "zone-boundary point k = (1, 0, 0)", "distance_to_the_next_conduction_band_eV": 2.18, "hole_mass_mₑ": 0.83, "hole_masses_by_direction_mₑ": {"in the ab plane": 0.93, "along c": 0.69}, "hole_density_of_states_mass_mₑ": 2.0, "effective_density_of_valence_states_at_300_K_per_cm3": 7e+19, "valence_top_at": "Γ", "distance_to_the_next_valence_band_eV": 0.0}, "structure": {"cell": {"a": 8.681, "c": 6.738}, "sites": [["Ra", "2a", 0, 0, 0], ["Ga", "4c", 0, 0.5, 0], ["Te", "8j", 0.1655, 0.6655, 0.25]], "relaxed_in": "r²SCAN+rVV10", "starting_structure": "a calculated one, made by putting other elements into a structure from the Materials Project or the Crystallography Open Database, with its cell estimated from like compounds, by learned potentials and a fit to DFT's volumes"}, "ground_state": {"method": "r²SCAN+rVV10", "program": "dft", "energy_above_hull_meV_per_atom": 6, "magnetic_order": "none"}, "notes_on_the_results": {"notes": ["The remaining notes are on the crystal's structure and ground state.", "The crystal lies 6 meV per atom above another structure of this formula, one built by analogy with a form of BaAl₂Te₄, in space group P4/nbm."]}, "run_times": {"this_property": ["r²SCAN+rVV10 single point with band energies (7 atoms, 96 k-points, bands at 27 k-points): 31 s on 4 vCPUs (Intel Xeon).", "r²SCAN+rVV10 single point with band energies, 5 runs (7 atoms, 96 k-points): from 23 s (bands at 246 k-points) to 40 s (bands at 320 k-points) on 16 vCPUs, summing to 2.4 min.", "BoltzTraP2, band interpolation and Boltzmann transport (7 atoms, 4 bands, 641 irreducible k-points): 16 s on 4 vCPUs (AMD EPYC).", "Together these used 42 vCPU-minutes."]}}